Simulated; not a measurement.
{"material": "amorphous Co₅₅B₃₀W₁₅", "nominal_atomic_percent": {"B": 30.0, "Co": 55.0, "W": 15.0}, "how_its_cells_were_made": "The learned potential PET-OMat-S 1.0 cooled 4 melts of about 100 atoms (starting temperature 3600 to 4100 K) at 100 to 110 K/ps, with its pressure corrected to DFT's, to 45% of their starting temperature, and then to 300 K in a few ps. VASP, in r²SCAN at one k-point, with collinear spin from a ferromagnetic start, then relaxed each glass's atoms and volume at 0 K. So fast a quench leaves more disorder than a real glass has, and the composition may really crystallise or unmix.", "cell": "Number 1 of 3. One cell's values scatter about the glass's.", "atoms_in_the_cell": {"B": 30, "Co": 54, "W": 15}, "structure": {"method": "A learned potential's quench, relaxed in r²SCAN by VASP.", "cubic_cell_side_angstrom": 9.913, "positions_angstrom": {"B": [[4.31, 6.18, 0.52], [5.05, 9.74, 6.48], [9.9, 7.65, 5.97], [2.97, 1.55, 7.13], [3.5, 1.88, 3.15], [5.4, 1.54, 9.41], [2.74, 8.93, 4.23], [6.25, 2.51, 1.04], [0.72, 6.86, 2.8], [6.94, 5.87, 1.86], [4.14, 0.46, 0.32], [8.97, 7.56, 2.89], [6.76, 8.12, 9.5], [1.51, 3.24, 1.04], [9.73, 4.79, 8.73], [6.21, 3.92, 7.38], [2.78, 8.5, 8.14], [3.69, 2.78, 6.03], [8.07, 7.06, 5.87], [0.25, 0.3, 1.44], [9.21, 2.89, 8.47], [1.01, 6.27, 6.31], [9.01, 1.09, 8.1], [5.14, 6.7, 6.03], [1.34, 3.69, 9.28], [2.25, 0.69, 3.8], [7.93, 0.71, 3.72], [1.68, 5.56, 3.39], [7.83, 7.83, 8.0], [5.8, 4.47, 4.24]], "Co": [[7.36, 4.71, 5.77], [1.25, 0.17, 7.77], [9.48, 3.68, 0.56], [7.36, 4.16, 0.89], [6.19, 6.16, 0.0], [5.12, 2.05, 7.35], [1.57, 5.16, 7.89], [7.65, 2.0, 9.53], [2.7, 1.95, 9.45], [7.78, 4.35, 8.48], [6.37, 9.19, 3.53], [3.36, 3.61, 7.87], [0.2, 7.77, 1.08], [4.25, 2.23, 1.27], [6.84, 0.63, 5.52], [5.23, 7.33, 2.17], [4.1, 3.35, 4.25], [4.49, 5.6, 8.34], [9.6, 1.33, 6.04], [0.36, 1.57, 9.78], [4.63, 8.33, 0.06], [6.61, 6.24, 7.44], [8.66, 9.46, 2.34], [1.94, 1.98, 5.3], [2.79, 6.86, 9.25], [8.54, 6.49, 9.49], [4.23, 0.96, 4.94], [8.6, 8.63, 4.58], [3.08, 6.67, 6.62], [0.89, 9.42, 5.3], [6.6, 8.28, 6.04], [5.46, 3.63, 9.33], [6.03, 2.83, 5.45], [3.93, 0.22, 8.3], [1.76, 7.24, 4.64], [2.96, 9.24, 6.27], [1.89, 1.47, 1.94], [2.63, 3.97, 2.54], [4.79, 4.71, 6.18], [8.97, 5.72, 1.92], [7.67, 2.35, 7.07], [0.09, 1.13, 3.65], [3.16, 4.44, 0.22], [0.97, 5.6, 0.39], [1.2, 2.57, 7.63], [8.88, 9.21, 6.93], [9.07, 6.03, 7.16], [7.5, 7.71, 1.45], [4.79, 7.97, 7.62], [7.59, 4.28, 3.27], [1.27, 9.03, 2.84], [4.56, 8.26, 4.8], [8.23, 2.53, 4.58], [8.32, 1.98, 2.01]], "W": [[5.96, 1.9, 3.21], [9.46, 5.87, 4.48], [5.13, 4.6, 2.02], [2.72, 7.02, 1.89], [9.68, 3.82, 6.22], [6.4, 0.13, 1.06], [8.83, 9.31, 9.6], [0.27, 3.56, 3.13], [6.76, 6.61, 4.01], [0.63, 7.61, 8.33], [2.11, 4.56, 5.33], [3.96, 9.63, 2.45], [6.62, 0.01, 8.1], [3.98, 5.93, 4.07], [2.08, 9.34, 0.26]]}}, "density": {"method": "The volume that VASP's r²SCAN gave after the learned potential's quench.", "known_error": "Against 31 measured amorphous metals it was 3% high on average, and its root-mean-square error in a change was 9%.", "g_per_cm3": 10.7}}